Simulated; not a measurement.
{"formula": "C20H34N6NiO4", "space_group": "P-1", "property": "refractive index and optical absorption", "method": {"name": "r²SCAN+rVV10 by independent particles, moved to HSE06's gap, without excitons, local fields, phonons or spin–orbit coupling", "program": "dft", "known_error": "We have no test on magnets, and in our tests on 54 other crystals with direct gaps over 1.2 eV, it missed the refractive index measured below the gap by 3% on average."}, "notes": ["In a magnet one shift for all transitions is crude, and those within an ion's own shell, which colour many such crystals, are missing. Local fields would lower the index and the absorption most for light polarised perpendicular to its chains.", "The onsets share the error of HSE06's gap. In our tests on 44 magnetic insulators of 3d metals, HSE06 missed the measured gap, mostly an edge of absorption, by 0.7 eV on average, and was usually too wide.", "The remaining notes are on the crystal's structure and ground state.", "Without a U, the gap in r²SCAN+rVV10 of a compound with moments on an open d shell can be several times too narrow.", "r²SCAN+rVV10 can choose the wrong magnetic order, or give one to a crystal that really has none."], "caution": "The crystal's structure or ground state is in some doubt; see the notes after the results.", "structure": {"cell": {"a": 7.185, "b": 8.227, "c": 9.701, "alpha": 104.33, "beta": 96.11, "gamma": 106.98}, "sites": [["N", "2i", 0.0878, 0.2729, 0.072], ["N", "2i", 0.0768, 0.726, 0.7201], ["N", "2i", 0.202, 0.0369, 0.865], ["H", "2i", -0.021, 0.3009, 0.0138], ["H", "2i", -0.0078, 0.9286, 0.6731], ["H", "2i", 0.128, 0.4932, 0.2534], ["H", "2i", 0.0964, 0.3919, 0.6149], ["H", "2i", 0.1362, 0.2382, 0.7967], ["H", "2i", 0.2245, 0.3267, 0.2856], ["H", "2i", 0.245, 0.6342, 0.8571], ["H", "2i", 0.2431, 0.534, 0.5302], ["H", "2i", 0.2345, 0.9309, 0.6482], ["H", "2i", 0.3128, 0.4788, 0.0288], ["H", "2i", 0.3235, 0.0164, 0.9122], ["H", "2i", 0.3581, 0.4542, 0.6584], ["H", "2i", 0.3813, 0.7706, 0.7645], ["H", "2i", 0.3927, 0.3224, 0.0944], ["H", "2i", 0.3937, 0.2697, 0.8291], ["H", "2i", 0.3881, 0.218, 0.4093], ["H", "2i", 0.4121, 0.6928, 0.3416], ["Ni", "1a", 0, 0, 0], ["C", "2i", 0.0991, 0.3497, 0.2291], ["C", "2i", 0.1254, 0.9063, 0.7178], ["C", "2i", 0.2351, 0.5012, 0.6322], ["C", "2i", 0.2424, 0.6632, 0.7523], ["C", "2i", 0.2558, 0.2252, 0.8684], ["C", "2i", 0.2728, 0.8937, 0.2064], ["C", "2i", 0.2746, 0.3379, 0.0228], ["C", "2i", 0.3874, 0.9491, 0.3596], ["C", "2i", 0.4368, 0.1227, 0.4496], ["C", "2i", 0.4512, 0.8272, 0.412], ["O", "2i", 0.2309, 0.0152, 0.1637], ["O", "2i", 0.229, 0.7344, 0.1336]], "relaxed_in": "r²SCAN+rVV10", "starting_structure": "a measured one from the Crystallography Open Database"}, "values": {"refractive_index_at_long_wavelengths": 1.66, "electronic_permittivity": 2.77, "refractive_index_at_589_nm": 1.69, "refractive_index_at_589_nm_by_polarisation": {"at 31° from a": 1.59, "at 27° from b": 1.73, "at 35° from c": 1.74}, "birefringence_at_long_wavelengths": 0.131, "birefringence_at_589_nm": 0.147, "abbe_number": 36, "onset_of_direct_absorption_at_1_per_μm_eV": 3.02, "onset_above_band_gap_eV": 0.06, "onset_of_direct_absorption_at_10_per_μm_eV": 5.67, "direct_absorption_at_589_nm_per_μm": 0, "efficiency_of_an_ideal_solar_cell_0.5_μm_thick_by_direct_absorption_percent": 1.0}, "ground_state": {"method": "r²SCAN+rVV10", "program": "dft", "energy_above_hull_meV_per_atom": 131, "magnetic_order": "ferromagnetic", "kind_of_order_is_decided_in_this_method": false}, "notes_on_the_results": {"notes": ["Every transition is moved up by 1.48 eV, which makes the least direct gap 2.99 eV, as in HSE06. The band gap in HSE06 is 2.96 eV, and without phonons nothing is absorbed between the two.", "The transition across r²SCAN+rVV10's least direct gap, at Γ, is weak: its Kane energy 2|p|²/m is 0.02 eV, as a mean over polarisations. The first transition at that point whose mean Kane energy is 1 eV or more lies 2.76 eV higher.", "Some polarisation reaches 1 per μm at 2.99 eV, and each has done so by 4.02 eV. But they don't all reach it at once until 5.49 eV.", "Up to 10 eV, the mean ε₂, smoothed, has 6 peaks, of which the lowest in energy and the most prominent are 0.26 at 4.1 eV, 2.6 at 5.8 eV, 2.5 at 6.8 eV and 1.1 at 8.4 eV.", "Sunlight (AM1.5G) offers 2.1 mA/cm² above the band gap of 2.96 eV, of which a film 500 nm thick on a mirror, with no reflection at its front, absorbs 0.4. With only the radiative loss of a perfect absorber with that gap, a film's efficiency would be 1.0%.", "The remaining notes are on the crystal's structure and ground state.", "Its volume ends 7% smaller than in the measured structure from which it began. The calculation leaves out thermal and zero-point expansion.", "The magnetic order is undecided, since the lowest states are too close to rank with confidence. The spins lie 7.2 Å or more apart and hardly couple, so they would be paramagnetic at all but the lowest temperatures."]}, "run_times": {"this_property": ["HSE06 single point with band energies (65 atoms, 18 k-points, bands at 6 k-points, spin-polarised): 74 s on 32 vCPUs (AMD EPYC).", "r²SCAN+rVV10 single point with independent-particle optics, 2 runs (65 atoms, 80 k-points, spin-polarised): 2.2 min (1 k-point for the optics, 86 empty bands) and 49 min (144 empty bands) on 16 vCPUs (AMD EPYC).", "Together these used 14 vCPU-hours."]}}